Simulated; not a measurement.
{"formula": "BaSrBiSbO6", "space_group": "R3", "property": "electronic permittivity and Born charges", "method": {"name": "HSE06 perturbation theory, with the ions held, on the structure from r²SCAN", "program": "dft", "known_error": "In our tests of HSE06 on 19 crystals without moments, the electronic permittivity was typically 2% from the measured one, and at worst 35% too low."}, "notes": ["The indices and the reflectance, at normal incidence, hold well below the gap and above the vibrations, and the polarisability is by Clausius and Mossotti's relation. A single permittivity is a mean over directions, and the single index and the reflectance follow from the mean electronic permittivity. The principal indices are listed lowest first, and the birefringence is their spread.", "Tensors have x along a and y in the plane of a and b, and a Born tensor is that of the atom at its site's listed position, with a row for each direction of the field. An element's sites are numbered in the structure's order.", "The structure's stability wasn't tested in HSE06.", "The values leave out spin–orbit coupling.", "The remaining notes are on the crystal's structure and ground state.", "With spin–orbit coupling a gap in r²SCAN is usually too narrow, so it needn't be nearer the real one than the gap without."], "structure": {"cell": {"a": 6.05, "c": 14.47}, "sites": [["Ba", "3a", 0, 0, 0], ["Sr", "3a", 0, 0, 0.4884], ["Bi", "3a", 0, 0, 0.7485], ["Sb", "3a", 0, 0, 0.2491], ["O", "9b", 0.0333, 0.5758, 0.9984], ["O", "9b", 0.1036, 0.3654, 0.8382]], "relaxed_in": "r²SCAN", "starting_structure": "a calculated one from the Materials Project"}, "values": {"electronic_permittivity": 4.53, "refractive_index": 2.13, "principal_refractive_indices": [2.089, 2.146, 2.146], "birefringence": 0.057, "reflectance_below_the_gap": 0.13, "electronic_polarisability_Å3_per_formula_unit": 19.7, "electronic_permittivity_tensor": [[4.61, 0, 0], [0, 4.61, 0], [0, 0, 4.37]], "born_charges_e": [{"site": "Ba", "mean": 2.72, "tensor": [[2.8, 0.02, 0], [-0.02, 2.8, 0], [0, 0, 2.56]]}, {"site": "Sr", "mean": 2.53, "tensor": [[2.59, 0, 0], [0, 2.59, 0], [0, 0, 2.4]]}, {"site": "Bi", "mean": 4.82, "tensor": [[5.1, 0.31, 0], [-0.31, 5.1, 0], [0, 0, 4.27]]}, {"site": "Sb", "mean": 5.74, "tensor": [[5.63, -0.75, 0], [0.75, 5.63, 0], [0, 0, 5.96]]}, {"site": "O1", "mean": -2.67, "tensor": [[-3.19, -0.54, 1.08], [-0.65, -2.34, 0.55], [1.0, 0.6, -2.49]]}, {"site": "O2", "mean": -2.6, "tensor": [[-1.86, 0.03, -0.05], [-0.15, -3.37, -1.01], [-0.03, -1.07, -2.57]]}]}, "ground_state": {"method": "r²SCAN", "program": "dft", "energy_above_hull_meV_per_atom": 21, "magnetic_order": "none"}, "notes_on_the_results": {"notes": ["The remaining notes are on the crystal's structure and ground state.", "Without spin–orbit coupling, a wide gap in r²SCAN of an oxide of Bi is typically within about 10% of the measured edge of absorption."]}, "run_times": {"this_property": ["HSE06 single point (10 atoms, 16 k-points): 8 s on 16 vCPUs (AMD EPYC).", "HSE06 DFPT permittivity and Born charges with their ground state (10 atoms, 16 k-points, 32-point k-mesh for the field's response in a reduced basis, 384-point k-mesh for the sum of the electric susceptibility, 2×2×2 k-mesh for the exact exchange in that response): 14 min on 16 vCPUs (AMD EPYC).", "Together these used 3.7 vCPU-hours."]}}